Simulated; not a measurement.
{"formula": "BaCdSb2", "space_group": "I4/mmm", "property": "Seebeck coefficient against doping and temperature", "of": {"carriers": "electrons"}, "method": {"name": "Boltzmann equation at a constant relaxation time, on HSE06's bands with spin–orbit coupling, as our own script fitted them to its levels and r²SCAN's", "program": "The DFT code and BoltzTraP2 26.3.1", "known_error": "In our tests on five undoped semimetals at 300 K, it had the wrong sign in two, and missed the measured coefficients by 8 to 79 μV/K, while it gave another, Fe₂VAl, a false gap of about 1 eV. In later tests with the DFT code on ScAs and WSi₂, whose bands overlap by over 1 eV, it had the right signs, and missed their small coefficients by up to 7 μV/K. In our tests on 16 doped crystals with gaps under 1 eV in r²SCAN, it missed 66 measured coefficients by 20 μV/K in the median, and nine in ten by under 70."}, "notes": ["BoltzTraP2 interpolated the bands from 533 k-points that symmetry leaves distinct, and misses further points near the edges by about 21 meV.", "Each mass is that of one parabolic band with as many electrons and the same conductivity or Seebeck coefficient. Those are of the electrons alone, and count the undoped crystal's own among them.", "While one sign of carrier conducts, the coefficient depends on how the relaxation time changes with energy, and not on its length. The second set of values has scattering in proportion to the density of states, which in doped crystals missed measurements by more, nearly always falling short, and sometimes had the wrong sign. Among undoped semimetals it had the measured sign in CoSi, NbP, NbAs, TaAs and ScAs, but on r²SCAN's bands not in Fe₂VAl.", "Doping only moves the Fermi level in the static crystal's bands, which is crude at 10²¹ per cm³. Phonon drag and polarons are left out, and whether the crystal can be so doped or so heated isn't calculated.", "The remaining notes are on the crystal's structure and ground state.", "A real form can lie above another if it is made at high pressure or temperature. DFT can also misrank two forms, as r²SCAN puts rutile above anatase, and hcp Co above bcc."], "caution": "Some of these results are doubtful; see the notes after them.", "structure": {"cell": {"a": 4.553, "c": 24.508}, "sites": [["Ba", "4e", 0, 0, 0.1122], ["Cd", "4d", 0, 0.5, 0.25], ["Sb", "4c", 0, 0.5, 0], ["Sb", "4e", 0, 0, 0.3251]], "relaxed_in": "r²SCAN+rVV10", "starting_structure": "a calculated one from the Materials Project"}, "values": {"seebeck_coefficient_microvolt_per_K": null}, "ground_state": {"method": "r²SCAN+rVV10", "program": "dft", "energy_above_hull_meV_per_atom": 16, "magnetic_order": "none"}, "notes_on_the_results": {"notes": ["The interpolation misses further points near the edges by about 21 meV, which is more than our check allows. So the figures are only a guide, and aren't counted as this crystal's values.", "The bands are r²SCAN's, corrected by a fit to HSE06's own levels at 48 k-points. Near the edges the fit misses a point that is left out of it by about 11 meV, on average.", "The bands have an overlap of 0.08 eV, against an overlap of 0.08 eV in r²SCAN with spin–orbit coupling. A narrow gap or an overlap can change much with the method, and these results with it.", "Within 0.3 eV of their bottom, the conduction bands have minima at a point near k = (0.48, 0.02, 0.9) (4 valleys), at a point near k = (0.4, 0.06, 0.89) (8 valleys, 0.02 eV higher), at a point near k = (0.36, 0.08, 0.01) (8 valleys, 0.08 eV higher), at a point near k = (0.31, 0.12, 1) (8 valleys, 0.14 eV higher) and further off at other points. Here k is in the reciprocal axes of the conventional cell. Valleys with a barrier of under 15 meV between them count as one.", "If the real crystal has a gap, even HSE06 may leave it too narrow or closed, since the structure was relaxed without one, which can move the bonds that set it.", "The undoped crystal's own electrons and holes change the coefficient by 10 μV/K or more up to 10²⁰ per cm³ at 300 K, up to 10²⁰ at 600 K and up to 10²⁰ at 900 K, and the second set's often at heavier doping and lower temperature too. Those values, of which some even have their sign reversed, hang on the overlap, and on giving electrons and holes the same relaxation time.", "The undoped values hang on the overlap, and the coefficient above all on the assumption that electrons and holes have the same relaxation time.", "The values without an axis are for grains of all orientations side by side. It can conduct under 5% as well along c as it does at best, so the coefficient there is of little use, and a few carriers of the other sign can set it.", "The highest power factor is sought among the dopings of 10¹⁷ to 10²¹ per cm³ that give the coefficient the carriers' own sign, and leave the Fermi level within 0.5 eV of the overlap. At 300, 600 and 900 K its coefficient is under 100 μV/K in size, so the carriers' own conduction of heat would leave a poor thermoelectric.", "The remaining notes are on the crystal's structure and ground state.", "The crystal lies 16 meV per atom above another structure of this formula, one from our own calculations in space group Imm2."]}, "run_times": {"this_property": ["r²SCAN single point, 3 runs (8 atoms): from 10 s (49 k-points) to 37 s (400 k-points) on 4 vCPUs (Intel Xeon), summing to 63 s.", "r²SCAN single point with band energies, 2 runs (8 atoms, 243 k-points): 11 s (bands at 87 k-points) and 16 s (bands at 292 k-points) on 16 vCPUs (Intel Xeon).", "r²SCAN single point with band energies, 2 runs (8 atoms, 243 k-points): 29 s (bands at 45 k-points) and 30 s (bands at 64 k-points) on 4 vCPUs (Intel Xeon).", "r²SCAN+SOC single point with band energies, 11 runs (8 atoms, 243 k-points): from 16 s (bands at 29 k-points) to 54 s (bands at 90 k-points) on 16 vCPUs (Intel Xeon), summing to 6.5 min.", "Gaussian-process model of a hybrid's correction to the bands, 4 runs: 1 to 2 s each on 4 vCPUs (AMD EPYC), summing to 6 s.", "HSE06+SOC single point with band energies, 3 runs (8 atoms, 25 k-points, light settings): from 97 s (bands at 12 k-points) to 2.5 min (bands at 18 k-points) on 16 vCPUs (Intel Xeon), summing to 6.0 min.", "BoltzTraP2, band interpolation and Boltzmann transport (8 atoms, 6 bands, 533 irreducible k-points): 9 s on 4 vCPUs (AMD EPYC).", "BoltzTraP2, band interpolation and search for valleys (8 atoms, 6 bands, 533 irreducible k-points): 9 s on 4 vCPUs (AMD EPYC).", "Together these used 3.6 vCPU-hours."]}}